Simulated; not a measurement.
{"formula": "Ca2Cu3ZnAl4", "space_group": "P-4m2", "property": "orbital make-up of the electronic states", "method": {"name": "r²SCAN, with Löwdin's projections of the states", "program": "our DFT code", "known_error": "In our tests on 61 crystals, our DFT code and VASP agreed within 0.05 eV on a centre and 1 point on a share nine times in ten, but another choice of orbitals often changes a share by 10 to 60% of itself, and typically moves a centre by 0.1 eV, or by 0.3 for an early metal's d and 0.7 for a metal's p."}, "notes": ["Our DFT code projects the states on free atoms' orbitals, made orthogonal by Löwdin's method, and our own script averages over energy, so counts and shares are approximate.", "A shell's centre is the mean energy of the middle 80% of its filled states, over all its element's atoms, and its marks are the means around their 10% and 90% points. Its count includes its share of the bonds, so a formally empty shell has one too.", "In our tests against measurement (in arXiv:1505.05245 and arXiv:2007.11150), r²SCAN put the d states of Zn and Cd 1.6 to 3.2 eV too high.", "Energies are from the Fermi level, and states are counted down to −12 eV, or −17 for Zn 3d and Al 3p. A shell may have gaps between its marks, so its centre is a mean and needn't be a level. Weight in a distant band can pull a mark far out, and the centre too.", "Densities of states are of both spins, and are converged to about 5%, except beside narrow peaks and in dips. Those at the Fermi level are averaged over about 0.1 eV, so beside a steep edge they take in its tail.", "The rest of the states lies in shells that aren't named, such as most elements' outer s, or in no orbital, as between the atoms. Most metals' empty p shells aren't projected on, so their neighbours' counts and shares take in part of that weight.", "The empty d shell of Ca is projected on for the shares, and not for the counts.", "The d shell of Ca is wide enough to take in part of the neighbours' states, so its weight at the Fermi level can be too high."], "structure": {"cell": {"a": 4.169, "c": 10.411}, "sites": [["Ca", "2g", 0, 0.5, 0.2503], ["Cu", "1a", 0, 0, 0], ["Cu", "2g", 0, 0.5, 0.6302], ["Zn", "1b", 0.5, 0.5, 0], ["Al", "1c", 0.5, 0.5, 0.5], ["Al", "1d", 0, 0, 0.5], ["Al", "2g", 0, 0.5, 0.866]], "relaxed_in": "r²SCAN", "starting_structure": "a calculated one from the Alexandria database"}, "values": {"filled_shells": {"Cu 3d": {"electrons_per_atom": 9.7, "centre_eV": -3.46, "lower_mark_eV": -4.1, "upper_mark_eV": -2.7}, "Zn 3d": {"electrons_per_atom": 9.9, "centre_eV": -7.59, "lower_mark_eV": -7.8, "upper_mark_eV": -7.4}, "Al 3p": {"electrons_per_atom": 2.8, "centre_eV": -2.56, "lower_mark_eV": -6.3, "upper_mark_eV": -0.4}}, "states_at_the_fermi_level_per_eV_per_atom": 0.41, "mean_states_per_eV_per_atom_in_ranges_from_the_fermi_level": {"−1.5 to 0 eV": 0.45, "−0.3 to 0 eV": 0.43, "0 to 0.3 eV": 0.4, "0 to 1.5 eV": 0.33}, "shares_at_the_fermi_level_percent": {"Al 3p": 53, "Ca 3d": 22, "Cu 3d": 7, "the rest": 17}, "states_at_the_fermi_level_per_eV_per_atom_of_its_element": {"Ca 3d": 0.46, "Cu 3d": 0.096, "Zn 3d": 0.015, "Al 3p": 0.55}}, "ground_state": {"method": "r²SCAN", "program": "our DFT code", "energy_above_hull_meV_per_atom": 67, "magnetic_order": "none"}, "notes_on_the_results": {"notes": ["Within 1.5 eV of the Fermi level the density of states, per eV and atom and averaged over about 0.1 eV, is highest (0.54) at −0.55 eV. Within 1.5 eV of the Fermi level it is lowest (0.26) at the upper end of that range."]}, "run_times": {"this_property": ["Our DFT code, r²SCAN single point with density of states, 2 runs (10 atoms, 324 k-points, 1,792-point k-mesh for the density of states): 23 to 26 s each on 16 vCPUs (AMD EPYC).", "Of these, the runs added for the analysis of the shells (methods run: r²SCAN) used 6.9 vCPU-minutes.", "Of these, the runs added for the analysis of the Fermi level (methods run: r²SCAN) used 6.1 vCPU-minutes.", "A calculation may also rest on runs that weren't added for it."]}}